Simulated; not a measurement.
{"formula": "Fe4BiSb12", "space_group": "Im-3", "property": "orbital make-up of the electronic states", "method": {"name": "r²SCAN, with Löwdin's projections of the states", "program": "our DFT code", "known_error": "In our tests on 61 crystals, our DFT code and VASP agreed within 0.05 eV on a centre and 1 point on a share nine times in ten, but another choice of orbitals often changes a share by 10 to 60% of itself, and typically moves a centre by 0.1 eV, or by 0.3 for an early metal's d and 0.7 for a metal's p."}, "notes": ["Our DFT code projects the states on free atoms' orbitals, made orthogonal by Löwdin's method, and our own script averages over energy, so counts and shares are approximate.", "A shell's centre is the mean energy of the middle 80% of its filled states, over all its element's atoms, and its marks are the means around their 10% and 90% points. Its count includes its share of the bonds, so a formally empty shell has one too.", "Energies are from the Fermi level, and states are counted down to −12 eV, or −17 for Bi 6s, Bi 6p, Sb 5s and Sb 5p. A shell may have gaps between its marks, so its centre is a mean and needn't be a level. Weight in a distant band can pull a mark far out, and the centre too.", "Densities of states are of both spins, and are converged to about 5%, except beside narrow peaks and in dips. Those at the Fermi level are averaged over about 0.1 eV, so beside a steep edge they take in its tail.", "The rest of the states lies in shells that aren't named, such as most elements' outer s, or in no orbital, as between the atoms. Most metals' empty p shells aren't projected on, so their neighbours' counts and shares take in part of that weight.", "These states are calculated without spin–orbit coupling, which would split Bi 6p and Sb 5p.", "The remaining notes are on the crystal's structure and ground state.", "r²SCAN puts the magnetic metals Cr, Fe and Co too low in energy beside many of their compounds, so one that has been made can seem unstable, most of all where that element is among its competing phases.", "r²SCAN can give a metal moments that are too large, or that the real one lacks, and can choose the wrong order."], "values": {"filled_shells": {"Fe 3d": {"electrons_per_atom": 6.9, "centre_eV": -2.11, "lower_mark_eV": -3.7, "upper_mark_eV": -0.5}, "Bi 6s": {"electrons_per_atom": 1.9, "centre_eV": -11.06, "lower_mark_eV": -12.7, "upper_mark_eV": -6.3}, "Bi 6p": {"electrons_per_atom": 2.8, "centre_eV": -2.95, "lower_mark_eV": -8.3, "upper_mark_eV": -0.3}, "Sb 5s": {"electrons_per_atom": 1.7, "centre_eV": -9.26, "lower_mark_eV": -11.6, "upper_mark_eV": -4.8}, "Sb 5p": {"electrons_per_atom": 3.3, "centre_eV": -3.07, "lower_mark_eV": -7.2, "upper_mark_eV": -0.9}}, "states_at_the_fermi_level_per_eV_per_atom": 0.29, "mean_states_per_eV_per_atom_in_ranges_from_the_fermi_level": {"−1.5 to 0 eV": 0.72, "−0.3 to 0 eV": 0.51, "0 to 0.3 eV": 0.26, "0 to 1.5 eV": 0.54}, "shares_at_the_fermi_level_percent": {"Sb 5p": 38, "Fe 3d": 36, "Bi 6p": 16, "Sb 5s": 5, "the rest": 4}, "states_at_the_fermi_level_per_eV_per_atom_of_its_element": {"Fe 3d": 0.45, "Bi 6s": 0.011, "Bi 6p": 0.81, "Sb 5s": 0.019, "Sb 5p": 0.16}}, "structure": {"cell": {"a": 9.286}, "sites": [["Fe", "8c", 0.25, 0.25, 0.25], ["Bi", "2a", 0, 0, 0], ["Sb", "24g", 0, 0.157, 0.3362]], "relaxed_in": "r²SCAN", "starting_structure": "a calculated one from the Alexandria database"}, "ground_state": {"method": "r²SCAN", "program": "our DFT code", "energy_above_hull_meV_per_atom": 100, "magnetic_order": "antiferromagnetic"}, "notes_on_the_results": {"notes": ["Within 1.5 eV of the Fermi level the density of states, per eV and atom and averaged over about 0.1 eV, is highest (0.94) at +1.10 eV. Within 1.5 eV of the Fermi level it is lowest (0.25) at +0.15 eV."]}, "run_times": {"this_property": ["Our DFT code, r²SCAN single point with density of states (34 atoms, 4×4×4 k-mesh, 7×7×7 k-mesh for the density of states, spin-polarised): 3.2 min on 16 vCPUs (Intel Xeon)."]}}